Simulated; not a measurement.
{"formula": "WMo2Te4Se2", "space_group": "P3m1", "property": "Bader charges", "method": {"name": "r²SCAN+rVV10, with Bader's analysis of the density", "program": "our DFT code", "known_error": "In our tests on over 100 crystals, our DFT code's and VASP's mean charges of an element differed by 0.01 e in the median, and by about 0.3 e at most, in perchlorates, where our DFT code's match a calculation with all the electrons."}, "notes": ["A Bader charge is not an oxidation state: in a salt it's usually smaller, and in an alloy it also counts how the atoms share the space.", "Our own script averages the atoms' charges, and gives any maximum of the density on a bond between two like atoms of a non-metal or metalloid to those atoms.", "The values leave out spin–orbit coupling.", "The remaining notes are on the crystal's structure and ground state.", "Without spin–orbit coupling, a narrow gap in r²SCAN+rVV10 of a compound of Sb, Te, Hg or Tl can be too wide as well as too narrow."], "values": {"mean_charges_e": {"W": 1.22, "Mo": 0.65, "Te": -0.32, "Se": -0.62}, "mean_basin_volumes_Å3": {"W": 15.2, "Mo": 15.7, "Te": 30.2, "Se": 27.2}}, "structure": {"cell": {"a": 3.451, "c": 21.477}, "sites": [["W", "1a", 0, 0, 0], ["Mo", "1a", 0, 0, 0.348], ["Mo", "1b", "1/3", "2/3", 0.6826], ["Te", "1a", 0, 0, 0.5974], ["Te", "1a", 0, 0, 0.7677], ["Te", "1b", "1/3", "2/3", 0.2629], ["Te", "1b", "1/3", "2/3", 0.4332], ["Se", "1b", "1/3", "2/3", 0.0752], ["Se", "1b", "1/3", "2/3", 0.9248]], "relaxed_in": "r²SCAN+rVV10", "starting_structure": "a calculated one from the Alexandria database"}, "ground_state": {"method": "r²SCAN+rVV10", "program": "our DFT code", "energy_above_hull_meV_per_atom": 42, "magnetic_order": "none"}, "run_times": {"this_property": ["Our DFT code, r²SCAN+rVV10 single point with Bader charges (9 atoms, 225 k-points): 48 s on 4 vCPUs (AMD EPYC)."]}}